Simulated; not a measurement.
{"formula": "BiVO4", "space_group": "C2", "property": "second-order optical susceptibility", "method": {"name": "r²SCAN perturbation theory to third order, for the electrons at low frequency with the ions held", "program": "The DFT code, with our own scripts for the figures over directions", "known_error": "In our tests on 17 crystals with gaps over 1.5 eV in r²SCAN, a main entry was typically 15% from the one measured with infrared light and at worst 3 times it, in NaNO₂, and small entries were far rougher."}, "notes": ["The response has local fields but no excitons, and keeps r²SCAN's own gap, which is about 3.4 eV on its k-mesh, though a mesh can miss the band edges.", "d is half of χ⁽²⁾, in Voigt's notation with x along a, y along b and z normal to both. Symmetry, and Kleinman's at low frequency, gives the entries that aren't listed, and all change sign in the inverted crystal.", "A powder's d is Kurtz and Perry's root mean square over orientations, which ignores phase matching. The largest d is a size, without its sign.", "Where a cation has a lone pair, as Pb, Bi and Sn can, r²SCAN can greatly overstate the polar distortion, as it did in PbTiO₃ and Sn₂P₂S₆.", "The tests that give the known error had no compound of Bi.", "The values leave out spin–orbit coupling.", "The remaining notes are on the crystal's structure and ground state.", "With spin–orbit coupling a gap in r²SCAN is usually too narrow, so it needn't be nearer the real one than the gap without."], "structure": {"cell": {"a": 7.734, "b": 5.485, "c": 5.263, "beta": 123.84}, "sites": [["Bi", "2a", 0, 0, 0], ["V", "2b", 0, 0.4327, 0.5], ["O", "4c", 0.1212, 0.2621, 0.8354], ["O", "4c", 0.193, 0.6101, 0.5433]], "relaxed_in": "r²SCAN", "starting_structure": "a calculated one from the Materials Project"}, "values": {"powder_d_pm_per_V": 6.42, "largest_d_with_pump_and_harmonic_polarised_alike_pm_per_V": 11.0, "light_polarised_for_that_d": "at θ = 38° from z and φ = 83° from x", "d_pm_per_V": {"d23": -8.88, "d16": 4.52, "d22": -3.07, "d14": -1.33}, "refractive_indices_for_light_polarised": {"along b": 2.006, "at θ = 43° from z and φ = 180° from x": 2.072, "at θ = 47° from z and φ = 0° from x": 2.293}, "miller_ratio_pm_per_V": 0.147}, "measured": ["Measured on BiVO4 (phase not stated): refractive index 2.45 (single crystal, at 670 nm, mean refractive index).", "Measured on BiVO4 (phase not stated): refractive index 2.45 (at 670 nm, mean index)."], "ground_state": {"method": "r²SCAN", "program": "dft", "energy_above_hull_meV_per_atom": 51, "magnetic_order": "none"}, "notes_on_the_results": {"notes": ["Miller's ratio is the powder's d over the cube of the mean linear susceptibility. The run bounds its own numerical error at 0.01 pm/V in an entry of d.", "The remaining notes are on the crystal's structure and ground state.", "The crystal lies 51 meV per atom above another structure of this formula, one from the Materials Project in space group I4_1/a.", "Without spin–orbit coupling, a wide gap in r²SCAN of an oxide of Bi is typically within about 10% of the measured edge of absorption."]}, "run_times": {"this_property": ["r²SCAN DFPT Raman tensors and χ⁽²⁾ with their ground state (6 atoms, 48 k-points, 5×5×5 k-mesh for the density and further k-points of its own for the field's response): 30 s on 16 vCPUs (Intel Xeon)."]}}